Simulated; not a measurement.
{"formula": "FeNbF6", "space_group": "P-1", "property": "electronic permittivity and Born charges", "method": {"name": "HSE06 perturbation theory, with the ions held, on the structure from r²SCAN+U (U = 2.5 eV on Fe), in its magnetic order", "program": "dft", "known_error": "In our tests of HSE06 on 15 magnetic insulators, beside four in which it gave no value or didn't finish, the electronic permittivity was typically 6% from the measured one, and no crystal's mean error was much over 10%, except in two compounds of Eu, whose values were 20 and 51% too high, but no tested crystal had a moment on a 4d or 5d metal."}, "notes": ["The indices and the reflectance, at normal incidence, hold well below the gap and above the vibrations, and the polarisability is by Clausius and Mossotti's relation. A single permittivity is a mean over directions, and the single index and the reflectance follow from the mean electronic permittivity. The principal indices are listed lowest first, and the birefringence is their spread.", "Tensors have x along a and y in the plane of a and b, and a Born tensor is that of the atom at its site's listed position, with a row for each direction of the field. An element's sites are numbered in the structure's order.", "The structure's stability wasn't tested in HSE06.", "The remaining notes are on the crystal's structure and ground state.", "A non-collinear magnetic order, of which none was calculated, may be lower.", "r²SCAN+U can choose the wrong magnetic order, or give one to a crystal that really has none.", "With a U, an order of the d orbitals can distort a crystal far more than it really does."], "caution": "Some of these results are doubtful; see the notes after them.", "structure": {"cell": {"a": 5.168, "b": 5.205, "c": 5.568, "alpha": 63.75, "beta": 65, "gamma": 62}, "sites": [["Fe", "1a", 0, 0, 0], ["Nb", "1h", 0.5, 0.5, 0.5], ["F", "2i", 0.1435, 0.3745, 0.7379], ["F", "2i", 0.2533, 0.8702, 0.2515], ["F", "2i", 0.3665, 0.7384, 0.7497]], "relaxed_in": "r²SCAN+U (U = 2.5 eV on Fe)", "starting_structure": "a calculated one from the Materials Project"}, "values": {"electronic_permittivity": 2.39, "refractive_index": 1.55, "principal_refractive_indices": [1.531, 1.538, 1.568], "birefringence": 0.037, "reflectance_below_the_gap": 0.046, "electronic_polarisability_Å3_per_formula_unit": 8.62, "electronic_permittivity_tensor": [[2.35, 0, -0.02], [0, 2.38, 0.03], [-0.02, 0.03, 2.44]], "born_charges_e": [{"site": "Fe", "mean": 2.53, "tensor": [[2.58, 0.23, 0.14], [-0.36, 2.33, -0.11], [0.2, 0, 2.69]]}, {"site": "Nb", "mean": 4.63, "tensor": [[4.5, -0.29, -0.21], [0.39, 4.62, 0.18], [-0.2, 0.19, 4.75]]}, {"site": "F1", "mean": -1.19, "tensor": [[-1.61, -0.33, 0.8], [-0.37, -0.76, 0.32], [0.76, 0.26, -1.2]]}, {"site": "F2", "mean": -1.19, "tensor": [[-1.26, 0.5, -0.65], [0.51, -1.04, 0.5], [-0.64, 0.49, -1.28]]}, {"site": "F3", "mean": -1.19, "tensor": [[-0.67, -0.14, -0.11], [-0.16, -1.67, -0.85], [-0.12, -0.84, -1.24]]}]}, "ground_state": {"method": "r²SCAN+U", "program": "dft", "energy_above_hull_meV_per_atom": 2, "magnetic_order": "ferrimagnetic"}, "notes_on_the_results": {"notes": ["Where the gap without exact exchange is narrow or closed, as it is here, HSE06's electronic permittivity can be far off.", "The remaining notes are on the crystal's structure and ground state.", "The crystal's relaxation began in space group R-3 with 8 atoms in the primitive cell, and didn't keep that symmetry.", "The crystal has moments on Nb, which has no U, and in our tests on such compounds the gap in r²SCAN+U was typically a third of HSE06's."]}, "run_times": {"this_property": ["HSE06 single point (8 atoms, 80 k-points, spin-polarised): 4.6 min on 16 vCPUs (AMD EPYC).", "HSE06 DFPT permittivity and Born charges with their ground state (8 atoms, 80 k-points, further k-points of its own for the field's response, spin-polarised): 3.9 min on 32 vCPUs (AMD EPYC).", "Together these used 3.3 vCPU-hours."]}}